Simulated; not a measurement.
{"formula": "Mg4In2N", "space_group": "I4_1/amd", "property": "surface energy and work function", "of": {"face": "(0 0 1)", "termination": "In, with Mg at 0.18 Å beneath it as cut"}, "method": {"name": "r²SCAN on a slab", "program": "dft", "known_error": "In our r²SCAN tests, work functions were 0.2 eV too low on average and up to 0.7 (37 faces of 16 crystals), and five elements' mean surface energies within 21% of measurement; compounds' are untested."}, "notes": ["The surface stress is rough: in our test on one face of a metal, it went from 0.8 to 1.9 N/m with the mesh and the thickness.", "The cut breaks 20.7 Mg–In (3.08 Å) and 10.4 In–In (2.96 Å) bonds per nm², for the two new faces together.", "The slab is bare and stoichiometric. A learned potential (PET-OMat) chose its cut and starting positions, from which r²SCAN relaxed it. A reconstruction may have been missed, and no other thickness was tried."], "structure": {"origin_choice": 2, "cell": {"a": 4.393, "c": 26.34}, "sites": [["Mg", "8e", 0, 0.25, 0.1231], ["Mg", "8e", 0, 0.25, 0.7945], ["In", "8e", 0, 0.25, 0.2875], ["N", "4a", 0, 0.75, 0.125]], "relaxed_in": "r²SCAN", "starting_structure": "a calculated one, made by putting other elements into a structure from the Materials Project or the Crystallography Open Database and relaxing it with the learned potential PET-OMat", "slab": {"atoms": 14, "thickness_A": 13.2, "surface_cell": {"a": 4.39, "b": 4.39, "gamma": 90.0}}}, "values": {"surface_energy_J_per_m2": 0.97, "work_function_eV": 4.03, "tensile_surface_stress_averaged_over_directions_N_per_m": 1.7, "outer_atoms_move_out_from_slab_middle_A": {"In": 0.03}}, "ground_state": {"method": "r²SCAN", "program": "dft", "energy_above_hull_meV_per_atom": 14, "magnetic_order": "none"}, "run_times": {"this_property": ["The learned potential PET-OMat, first guess at the structure, which DFT may not use (14 atoms): 9 s on 4 vCPUs (AMD EPYC).", "The learned potential PET-OMat, screening and relaxations of candidate slabs, 4 runs (at most 112 atoms): from 45 s (1 face) to 3.6 min (13 faces) on 16 vCPUs (AMD EPYC), summing to 6.6 min.", "r²SCAN relaxation in a fixed cell, 4 runs (cell with vacuum): from 19 s (14 atoms, 81 k-points, 5 steps) to 65 s (42 atoms, 27 k-points, 4 steps) on 16 vCPUs, summing to 3.1 min.", "r²SCAN single point (42 atoms, 52 k-points, cell with vacuum): 5 s on one H100 GPU.", "r²SCAN single point, 6 runs: from 31 s (14 atoms, 169 k-points, cell with vacuum) to 3.8 min (42 atoms, 52 k-points, cell with vacuum) on 4 vCPUs, summing to 13 min.", "r²SCAN relaxation in a fixed cell (42 atoms, 27 k-points, cell with vacuum, 6 steps): 70 s on 16 vCPUs (AMD EPYC).", "r²SCAN single point (42 atoms, 52 k-points, cell with vacuum): 77 s on 16 vCPUs (AMD EPYC).", "Together these used 4.1 vCPU-hours and 5 s of an H100.", "These runs were for 5 cuts of its faces together."]}}